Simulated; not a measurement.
{"formula": "Mg4NiPt3", "space_group": "I4/mmm", "property": "surface energy and work function", "of": {"face": "(1 0 0)", "termination": "Mg4NiPt3, with Mg4NiPt3 at 2.24 Å beneath it as cut"}, "method": {"name": "r²SCAN on a slab", "program": "dft", "known_error": "In our r²SCAN tests, work functions were 0.2 eV too low on average and up to 0.7 (37 faces of 16 crystals), and five elements' mean surface energies within 21% of measurement; compounds' are untested."}, "notes": ["The slab has no spin, so any moment that Ni would take up at the face is left out.", "The surface stress is rough: in our test on one face of a metal, it went from 0.8 to 1.9 N/m with the mesh and the thickness.", "The slab is bare and stoichiometric. A learned potential (PET-OMat) chose its cut and starting positions, from which r²SCAN relaxed it. A reconstruction may have been missed, and no other thickness was tried.", "The values leave out spin–orbit coupling."], "values": {"surface_energy_J_per_m2": 1.31, "work_function_eV": 4.35, "tensile_surface_stress_averaged_over_directions_N_per_m": 1.9, "outer_atoms_move_out_from_slab_middle_A": {"Mg": 0.13, "Ni": -0.24, "Pt": -0.14}}, "structure": {"cell": {"a": 4.475, "c": 12.03}, "sites": [["Mg", "8g", 0, 0.5, 0.1237], ["Ni", "2a", 0, 0, 0], ["Pt", "2b", 0, 0, 0.5], ["Pt", "4e", 0, 0, 0.2471]], "relaxed_in": "r²SCAN", "starting_structure": "a calculated one from the Alexandria database", "slab": {"atoms": 40, "thickness_A": 11.2, "surface_cell": {"a": 4.47, "b": 12.03, "gamma": 90.0}}}, "ground_state": {"method": "r²SCAN", "program": "dft", "energy_above_hull_meV_per_atom": 42, "magnetic_order": "none"}, "notes_on_the_results": {"notes": ["The cut breaks 22.3 Mg–Pt (2.69 to 2.72 Å), 14.9 Mg–Mg (3.16 Å), 7.4 Mg–Ni (2.69 Å), 7.4 Ni–Pt (3.16 Å) and 7.4 Pt–Pt (3.16 Å) bonds per nm², for the two new faces together."]}, "run_times": {"this_property": ["The learned potential PET-OMat, first guess at the structure, which DFT may not use (8 atoms): 8 s on 4 vCPUs (AMD EPYC).", "The learned potential PET-OMat, screening and relaxations of candidate slabs, 3 runs (at most 112 atoms): from 48 s (1 face) to 4.0 min (14 faces) on 16 vCPUs, summing to 5.8 min.", "r²SCAN relaxation in a fixed cell, 6 runs (cell with vacuum): from 16 s (24 atoms, 81 k-points, 4 steps) to 3.5 min (48 atoms, 30 k-points, 7 steps) on 16 vCPUs, summing to 6.8 min.", "r²SCAN single point, 9 runs: from 21 s (24 atoms, 169 k-points, cell with vacuum) to 4.0 min (48 atoms, 56 k-points, cell with vacuum) on 16 vCPUs, summing to 12 min.", "r²SCAN single point, 2 runs (8 atoms): 39 s (1,859 k-points) and 61 s (1,664 k-points) on 4 vCPUs (AMD EPYC).", "Together these used 6.8 vCPU-hours.", "These runs were for 6 cuts of its faces together."]}}